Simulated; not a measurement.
{"material": "amorphous Zn₈₀Al₂₀ oxide", "nominal_atomic_percent": {"Al": 9.52, "O": 52.38, "Zn": 38.1}, "how_its_cells_were_made": "The learned potential PET-MAD-S 1.6 cooled 6 melts of about 104 atoms (starting temperature 2800 to 3100 K) at 63 to 69 K/ps, with its pressure corrected to DFT's, to 45% of their starting temperature, and then to 300 K in a few ps. VASP, in r²SCAN+rVV10 without spin, then relaxed each glass's atoms and volume at 0 K. Springs kept the hot anions from pairing. So fast a quench leaves more disorder than a real glass has, and the composition may really crystallise or unmix.", "cells": 6, "density": {"method": "The volume that VASP's r²SCAN+rVV10 gave after the learned potential's quench.", "known_error": "It was 4% from the measured density (root mean square) in 45 oxide glasses and dense films.", "g_per_cm3": 4.96}, "thermal_conductivity": {"method": "Calculated by the harmonic theory of Allen and Feldman, in r²SCAN+rVV10 without spin, by our plane-wave PAW DFT code. That relaxed each cell's atoms again at its volume, to 0.003 eV/Å, and found its force constants by perturbation theory, at 500 eV and Γ. They were interpolated to 4×4×4 wavevectors, with the long-ranged forces of the Born charges. A mode's diffusivity sums its couplings to the others by the heat flux, and we gave that sum's delta function a Gaussian's standard deviation of 0.99 to 1.1 meV, which is four spacings of the lower half of the modes. The modes have Bose–Einstein statistics, and the structure is frozen at every temperature. Anharmonicity, the long free paths of sound waves, any electrons' heat and a film's interfaces are left out.", "known_error": "It usually reads low, and it failed its check on films. For about 55 bulk oxide glasses at room temperature, it gave a median 0.8 of the measured value, and 0.65 to 1.1 for eight in ten. About a quarter of those were measured as diffusivities, which we multiplied by our own heat capacities. For 19 oxide and nitride films the median was 0.8 too, but that range was 0.5 to 1.6, and it predicted the changes between one laboratory's films no better than assuming none. In–Zn and In–Ga–Zn oxides read 0.45 to 0.75, and no oxide of Hf or Zr could be checked. Other temperatures are nearly unchecked, and the cold values can be much lower still, as Si₃N₄'s was at 100 K.", "numerical_tests": "In tests on three to fourteen oxide cells each, other k-points, a higher cutoff or HSE06 moved the value at 300 K by under 2%. Twice the atoms moved Al₂O₃'s by 2%, and SiO₂'s by −1 ± 8%. VASP's force constants, with our own sum, agreed within 3% in two cells.", "cautions": ["Some of these results are doubtful; see the notes after them."], "at_300_k_w_per_m_k": 0.741, "its_standard_error_over_the_cells": 0.01, "by_cell_at_300_k_w_per_m_k": {"1": 0.755, "2": 0.679, "3": 0.779, "4": 0.743, "5": 0.761, "6": 0.729}, "thermal_diffusivity_at_300_k_mm2_per_s": 0.279, "by_temperature_w_per_m_k": {"100 K": 0.439, "150 K": 0.562, "200 K": 0.645, "250 K": 0.702, "300 K": 0.741, "400 K": 0.789, "500 K": 0.815, "600 K": 0.831}, "notes_on_the_results": {"cautions": ["In cell 6, the Bragg reflections are near or over our limit for a glass, so there may be some crystalline order."]}}, "minimum_thermal_conductivity": {"method": "Cahill and Pohl's formula, for comparison, with the speeds of sound from Voigt's averages of VASP's r²SCAN+rVV10 elastic constants. For those a learned potential proposed how the ions follow a strain.", "known_error": "For about 75 oxides and nitrides, the value at 300 K was a median 1.0 times the measured one, and 0.7 to 1.6 for eight in ten. Such cells' Young's moduli average about a fifth under the measured ones, so the speeds are probably a tenth low.", "longitudinal_and_transverse_speeds_km_per_s": [5.49, 2.66], "at_300_k_w_per_m_k": 1.0, "at_high_temperature_w_per_m_k": 1.1}, "thermodynamics": {"method": "Our harmonic sums over the same r²SCAN+rVV10 modes of our DFT code, at constant volume.", "known_error": "They weren't checked against measurements. They leave out anharmonicity, expansion, the glass transition and the configurational entropy.", "heat_capacity_j_per_g_k": {"100 K": 0.243, "150 K": 0.348, "200 K": 0.43, "250 K": 0.491, "300 K": 0.535, "400 K": 0.593, "500 K": 0.625, "600 K": 0.645}, "vibrational_entropy_at_300_k_j_per_k_and_mole_of_atoms": 21.5, "zero_point_energy_mev_per_atom": 65.2}, "vibrations": {"method": "Our sums over the same harmonic r²SCAN+rVV10 modes and Allen–Feldman diffusivities of our DFT code, with the cells pooled. A participation ratio is 1 where all atoms share a mode's energy equally.", "known_error": "They weren't checked against measurements. In four cells of various glasses, VASP's wavenumbers agreed within about 5 cm⁻¹ (root mean square). So small a cell describes the lowest band poorly, and overstates a localised mode's participation ratio.", "columns": ["per cent of the modes", "their mean diffusivity in mm²/s", "per cent of the conductivity at 300 K", "their mean participation ratio at Γ", "per cent of the infrared intensity at Γ, by the Born charges of every cell"], "by_wavenumber_per_cm": {"0 to 50": [1.5, 0.93, 6.4, 0.17, 0.2], "50 to 100": [10.0, 0.423, 19.5, 0.28, 1.0], "100 to 150": [13.1, 0.372, 22.1, 0.32, 1.9], "150 to 200": [9.5, 0.333, 14.0, 0.37, 2.7], "200 to 250": [7.4, 0.265, 8.3, 0.37, 3.5], "250 to 300": [5.8, 0.18, 4.3, 0.32, 4.9], "300 to 350": [5.9, 0.171, 3.9, 0.29, 7.8], "350 to 400": [7.0, 0.187, 4.7, 0.3, 10.3], "400 to 450": [6.6, 0.197, 4.3, 0.27, 14.0], "450 to 500": [6.3, 0.208, 4.0, 0.25, 11.2], "500 to 550": [6.2, 0.188, 3.3, 0.22, 9.2], "550 to 600": [5.3, 0.166, 2.3, 0.19, 6.4], "600 to 650": [4.2, 0.11, 1.1, 0.13, 4.3], "650 to 700": [3.0, 0.092, 0.6, 0.1, 4.4], "700 to 750": [2.9, 0.088, 0.5, 0.08, 5.2], "750 to 800": [2.5, 0.099, 0.4, 0.08, 5.3], "800 to 850": [1.7, 0.124, 0.3, 0.06, 5.1], "850 to 900": [0.9, 0.079, 0.1, 0.03, 2.0], "900 to 950": [0.3, 0.015, 0.0, 0.03, 0.5]}}, "dielectric_response": {"method": "Perturbation theory in r²SCAN+rVV10 by our DFT code, on a shifted 2×2×2 mesh, with the ions' part from the harmonic modes at Γ. One soft mode can dominate that part in a cell, so these are medians over every cell.", "known_error": "These weren't themselves checked against measurements. In 356 oxide cells both constants were a median 2% above those of a method in VASP, whose static constant erred by about 25% against measured oxides. That one was 1.6 to 1.8 times too high for five of nine films with much La or Zr, and only 0.4 to 0.6 of the four highest measured constants, those of Nb₂O₅, SrTa₂O₆, LaLuO₃ and a bismuth borate.", "electronic_dielectric_constant": 3.79, "static_dielectric_constant": 11.2, "mean_born_charges_e": {"Al": 2.67, "O": -1.98, "Zn": 2.06}}, "run_times": ["r²SCAN+rVV10 relaxation, perturbation theory with a field and Allen–Feldman sums in our DFT code, 6 runs (103 to 105 atoms): 505 to 707 s each on 16 vCPUs (AMD EPYC)."]}